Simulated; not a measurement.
{"film": "amorphous Ga₂O₃", "defect": "an oxygen vacancy", "method": "Plane-wave PAW DFT in VASP 6.6.1, with the potentials In_d, Ga_d_GW, Zn, O and H, at 450 eV, in a periodic amorphous cell of about 72 metal atoms, made self-consistent at the one k-point (¼, ¼, ¼). Each run begins with a rough one in PBEsol, which in a charged cell gives a BRMIX warning, as it starts from neutral atoms. Every run is a single point at a structure that r²SCAN relaxed in our DFT code, in a cell that a learned potential had quenched. A defect's structure is a minimum from a search about one site. It needn't be the lowest there, nor its charge the stable one. The cell has one defect for about 100 O, and a uniform background cancels any charge. Its O are matched to the perfect film's by the least movement, which also names any vacant site, and a distance from the defect is from the nearest of that site and its H. r²SCAN and LAK are meta-GGAs, and HSE06 is a screened hybrid. A shift is a core electron's binding energy, as XPS sees it, less its element's mean in the perfect cell. An initial-state shift has no hole, and is that of the depth of r²SCAN's 1s level, for the metals too. A shift with the hole comes from the cost in total energy of taking an electron from one atom's O 1s, In 3d, Ga 2p or Zn 2p shell and out of the cell, while the valence electrons relax, without spin, and the atoms and the other core electrons are held. That cost less the 1s level's depth is set against its mean over eight O, or two atoms of that metal, drawn at random from the perfect cell, and the difference is added to the initial-state shift. A defect's cell is aligned with the perfect one on the levels of the half of the atoms that lie furthest from the defect. The atoms described are any hydroxyl's O, the nearest metal to any H on metal and, where electrons are trapped, the nearby metal or pair of metals whose spheres gain most s electrons in r²SCAN. Beside an H, those must also match the metals that hold the electrons in our DFT code. If that leaves no O or no metal, the most changed one is added, which is that within 4 Å whose 1s level the defect moves most, up or down. In, Ga and Zn count as bonded to O within 2.65, 2.35 and 2.5 Å, and to H within 2.45, 2.2 and 2.25, and H to O within 1.3.", "film's_making": "The film is modelled by 8 cubic, periodic and stoichiometric cells of 180 atoms, with no surface and no hydrogen of their own. A learned potential cooled each from a melt, at 10 K/ps from 1,900 to 700 K, at no pressure. r²SCAN relaxed the cells to zero pressure, though a cube keeps a shear stress of about 1 GPa, and aged them: it put a vacancy (neutral, and +2) or a proton at each O, or a hydride beside each metal atom, relaxed, undid that and relaxed again, and kept any form that was over 0.04 eV lower with no O–O or metal–metal bond. A wider search can still find lower ones. A sputtered or ALD film isn't made so, and its structure may differ.", "known_errors": "An initial-state shift can have the wrong sign beside a defect: in our first 450 or so defects, r²SCAN's hole added 0.4 to 1.0 eV at a hydroxyl, and took 0.3 to 1.0 eV from a metal with trapped electrons, 0.2 ± 0.1 from a hydride's metal and 0.1 ± 0.2 from an O beside a vacancy. Beside a charged defect that was alone, with no free carriers, the shifts would be roughly 0.2 eV higher for each positive charge and lower for each negative one, which can be 100% of them, and that isn't added. The few drawn atoms leave the zero of the shifts with a hole unsure by about 0.04 eV, or 8% of a shift of 0.5 eV. In five defects' cells, a cutoff of 600 eV or four k-points moved r²SCAN's shifts by at most 0.01 eV, or 2% of their mean size. Between gases, such shifts were within about 5% of those of PySCF with all electrons, though each metal had only two or three gases. No larger cell was tried, and no second code has repeated a film.", "lab_check": "Against hydroxyls' measured O 1s shifts in eight crystalline hydroxides and oxyhydroxides, r²SCAN's were 14% (0.16 eV) off on average, mostly too small, which passes our bar of 25%. LAK's and HSE06's were 12% off. In amorphous InGaZnO₄, ZnGa₂O₄ and ZnAl₂O₄, seven separations of O 1s from a metal's line, less the same in that metal's own oxide, were 92% (0.23 eV) off in r²SCAN, which misses that bar, though the sources themselves scatter by 0.1 to 0.3 eV. The shifts of metal–metal bonds in GaSe and InSe had the right sign and were 33% too small, but are too few for a test. No shift at a vacancy or a hydride was checked.", "series": "XPS shifts: oxygen vacancies in amorphous Ga₂O₃", "cell": {"name": "cell 4, site 93", "atoms_with_no_defect": "Ga72 O108", "side_Å": 12.82, "film's_density_g/cm³": 5.26}, "charge": "0", "metals_about_the_vacant_site_in_the_perfect_film": "Ga4", "atoms_within_4_Å_of_the_defect_or_described_below,_by_their_numbers_in_this_cell,_xyz_in_Å": "the vacant site: 0.00 0.00 0.00; Ga 41: 0.86 1.13 0.61; Ga 31: 0.85 -1.34 0.81; Ga 45: -1.98 1.00 -0.44; Ga 38: 0.18 -0.95 -2.08; O 94: -0.91 1.99 0.73; O 131: -1.45 -0.03 -1.91; O 113: 1.51 -1.66 -0.97; O 88: -0.84 -1.08 2.28; O 176: 1.08 0.80 -2.40; O 110: 1.31 1.05 2.46; O 139: -3.09 -0.09 0.51; O 79: 1.85 2.55 0.08; O 135: 0.01 -3.03 0.91; O 134: -0.92 -2.67 -1.85; Ga 10: -2.54 -0.38 2.27; O 125: 2.32 -1.66 1.95; Ga 16: -0.07 -3.81 -0.72; Ga 7: 2.87 0.39 -2.61; O 157: -2.76 2.46 -1.28; Ga 9: -1.45 -2.94 2.16; Ga 49: 2.12 -0.38 3.28", "atoms": [{"line": "O 1s of atom 131", "is": "the most changed O within 4 Å", "neighbours_(and_how_many_O_each_metal_has)": "Ga at 1.87 Å (4 O), Ga at 1.88 Å (5 O), Ga at 1.89 Å (4 O)", "from_the_defect_Å": 2.4, "in_the_perfect_film": "Ga at 1.84 Å (4 O), Ga at 1.89 Å (6 O), Ga at 1.90 Å (5 O)", "moved_from_there_Å": 0.21, "initial-state_shift_in_r²SCAN_eV": 0.46, "of_which_the_change_from_the_perfect_film_eV": 0.67, "shift_with_the_hole_eV": {"r²SCAN": 0.46, "LAK": 0.49, "HSE06": 0.48}}, {"line": "Ga 2p of atom 41", "is": "a metal with a share of the trapped electrons", "neighbours": "O at 1.81, 1.91 and 1.96 Å; nearest metal Ga at 2.48 Å", "from_the_defect_Å": 1.55, "in_the_perfect_film": "O at 1.77, 1.85, 1.86 and 1.87 Å; nearest metal Ga at 2.90 Å", "moved_from_there_Å": 0.4, "s_electrons_gained_in_r²SCAN": 0.1, "initial-state_shift_in_r²SCAN_eV": -0.4, "of_which_the_change_from_the_perfect_film_eV": -0.32, "shift_with_the_hole_eV": {"r²SCAN": -0.84, "LAK": -0.9, "HSE06": -0.89}}, {"line": "Ga 2p of atom 31", "is": "a metal with a share of the trapped electrons", "neighbours": "O at 1.90, 1.90, 1.92 and 2.25 Å; nearest metal Ga at 2.48 Å", "from_the_defect_Å": 1.78, "in_the_perfect_film": "O at 1.86, 1.86, 1.93, 1.94 and 2.08 Å; nearest metal Ga at 2.92 Å", "moved_from_there_Å": 0.26, "s_electrons_gained_in_r²SCAN": 0.09, "initial-state_shift_in_r²SCAN_eV": -0.2, "of_which_the_change_from_the_perfect_film_eV": -0.12, "shift_with_the_hole_eV": {"r²SCAN": -0.62, "LAK": -0.67, "HSE06": -0.67}}], "other_atoms_within_4_Å": {"columns": "the atom (and its neighbours), its distance from the defect in Å, its initial-state shift in r²SCAN, and the change in that from the perfect film, in eV", "rows": ["Ga 45 (4 O, was 5 O) 2.26 0.34 0.27", "Ga 38 (5 O, was 6 O) 2.29 -0.18 0.33", "O 94 (Ga3) 2.30 0.56 0.24", "O 113 (Ga3) 2.45 -0.39 0.36", "O 88 (Ga3) 2.66 -0.53 -0.25", "O 176 (Ga3) 2.75 0.04 0.11", "O 110 (Ga3) 2.98 -0.16 -0.58", "O 139 (Ga3) 3.13 0.15 0.10", "O 79 (Ga2) 3.15 -0.92 -0.45", "O 135 (Ga3) 3.17 -0.16 -0.06", "O 134 (Ga3) 3.38 -0.16 0.13", "Ga 10 (4 O) 3.43 -0.06 -0.13", "O 125 (Ga3) 3.46 -0.01 -0.26", "Ga 16 (4 O) 3.87 -0.34 0.10", "Ga 7 (4 O) 3.90 0.18 0.07", "O 157 (Ga3) 3.91 0.56 0.29", "Ga 9 (5 O) 3.92 -0.27 -0.06", "Ga 49 (4 O) 3.92 0.02 -0.24"]}, "initial-state_shifts_in_r²SCAN_of_the_cell's_107_O": {"mean_change_from_the_perfect_film_of_the_12_within_4_Å_eV": 0.02, "greatest_eV": {"here": 0.93, "at_the_same_sites_in_the_perfect_film": 0.87}, "number_over_+0.8_eV": {"here": 1, "at_the_same_sites_in_the_perfect_film": 2}}, "mean_seconds_for_one_hole_on_16_vCPUs,_with_the_last_two_starting_from_r²SCAN's_orbitals": {"the start in PBEsol": 247, "r²SCAN": 327, "LAK": 324, "HSE06": 2438}, "run_times": ["r²SCAN ground state, with core levels and field gradients, in VASP, 2 runs (179 to 180 atoms): 483 to 501 s each on 16 vCPUs (Intel Xeon).", "single points with a core hole in r²SCAN, then LAK, then HSE06, in VASP, 3 runs (179 atoms): 3,043 to 3,516 s each on 16 vCPUs (AMD EPYC, Intel Xeon).", "LAK ground state, with core levels and field gradients, in VASP (179 atoms): 563 s on 16 vCPUs (Intel Xeon).", "HSE06 ground state, with core levels and field gradients, in VASP (179 atoms): 3,103 s on 16 vCPUs (AMD EPYC)."]}